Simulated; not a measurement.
{"formula": "Zr2TiAuC", "space_group": "P4/mmm", "property": "plasma frequency and Fermi velocity", "method": {"name": "r²SCAN", "program": "The DFT code and BoltzTraP2 26.3.1", "known_error": "In our tests on 28 metals, its plasma frequencies missed the measured ones by 13% in the median and were mostly too high, most of all in the magnets Fe and FeSn, at 1.7 and 2.6 times the measured."}, "notes": ["BoltzTraP2 interpolated the bands from 231 irreducible k-points. The sums over the Fermi surface are at 300 K, without spin–orbit coupling. The plasma frequency is Drude's, unscreened. All electrons are taken to have one mean free path λ, which isn't calculated. Correlations that make electrons heavier are left out."], "structure": {"cell": {"a": 4.5, "c": 4.202}, "sites": [["Zr", "2e", 0, 0.5, 0.5], ["Ti", "1a", 0, 0, 0], ["Au", "1c", 0.5, 0.5, 0], ["C", "1b", 0, 0, 0.5]], "relaxed_in": "r²SCAN", "starting_structure": "a calculated one from the Alexandria database"}, "values": {"plasma_frequency_eV": 2.96, "rms_fermi_velocity_1e5_m_per_s": 3.8, "resistivity_times_mean_free_path_1e-16_ohm_m2": 22.9, "lowest_plasma_frequency_eV": 2.84, "highest_plasma_frequency_eV": 3.01, "resistivity_times_mean_free_path_along_best_axis_1e-16_ohm_m2": 21.3, "resistivity_times_mean_free_path_along_worst_axis_1e-16_ohm_m2": 23.7}, "ground_state": {"method": "r²SCAN", "program": "dft", "energy_above_hull_meV_per_atom": 76, "magnetic_order": "none"}, "notes_on_the_results": {"notes": ["The plasma frequency is 3.01 eV in the ab plane and 2.84 along c, with a root mean square of 2.96. On their own k-mesh, these sums have 0.39 states per eV and atom at the Fermi level.", "The resistivity times λ is 23.7 × 10⁻¹⁶ Ω m² in the ab plane and 21.3 along c, with a harmonic mean of 22.9."]}, "run_times": {"this_property": ["r²SCAN single point with band energies, 3 runs (5 atoms, 500 k-points): from 10 s (bands at 96 k-points) to 13 s (bands at 320 k-points) on 4 vCPUs (AMD EPYC), summing to 34 s.", "BoltzTraP2, band interpolation and Boltzmann transport, 2 runs (5 atoms, 5 bands): 4 s (96 irreducible k-points) and 4 s (231 irreducible k-points) on 4 vCPUs (AMD EPYC).", "Together these used 2.8 vCPU-minutes."]}}